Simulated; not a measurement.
{"formula": "SrSeO4", "space_group": "I4_1/amd", "property": "elastic stiffness", "method": {"name": "r²SCAN, from the stresses under strains of about 1% with the atoms relaxed, at 0 K", "program": "dft", "known_error": "In our tests of r²SCAN on semiconductors and insulators without moments, the bulk modulus was typically 6% from the measured one (167 crystals), and the shear modulus 4%, mostly too high (57)."}, "notes": ["The constants are the independent ones, in Voigt's notation, with x along a and y in the plane of a and b.", "The first three moduli are a polycrystal's, as Hill's means of Reuss's and Voigt's bounds, and they give the sound speeds and the Debye temperature. The hydrostatic bulk modulus is a single crystal's, in the limit of zero pressure. The minimum conductivity is Cahill's estimate of what vibrations alone would carry in the same solid fully disordered, at high temperature, and isn't the crystal's.", "An elastically stable crystal can still have unstable vibrations.", "The remaining notes are on the crystal's structure and ground state.", "The gap in r²SCAN is typically 20 to 30% too narrow, by our tests."], "caution": "Some of these results are doubtful; see the notes after them.", "structure": {"origin_choice": 2, "cell": {"a": 7.501, "c": 6.613}, "sites": [["Sr", "4a", 0, 0.75, 0.125], ["Se", "4b", 0, 0.25, 0.375], ["O", "16h", 0, 0.0768, 0.2224]], "relaxed_in": "r²SCAN", "starting_structure": "a calculated one from the Open Quantum Materials Database"}, "values": {"bulk_modulus_GPa": 65.8, "shear_modulus_GPa": 20.9, "young_modulus_GPa": 56.6, "poisson_ratio": 0.36, "elastically_stable": true, "elastic_constants_GPa": {"C11": 123, "C12": 14.4, "C13": 40.8, "C33": 171, "C44": 26.9, "C66": 2.3}, "density_g_per_cm3": 4.12, "hydrostatic_bulk_modulus_GPa": 63.9, "bulk_modulus_bounds_GPa": [63.9, 67.7], "shear_modulus_bounds_GPa": [9.1, 32.7], "universal_anisotropy_index": 13, "bulk_over_shear_modulus": 3.15, "young_moduli_along_x_y_z_GPa": [113, 113, 147], "linear_compressibilities_along_x_y_z_per_TPa": [6.45, 6.45, 2.77], "longitudinal_sound_speed_km_per_s": 4.77, "transverse_sound_speed_km_per_s": 2.25, "mean_sound_speed_km_per_s": 2.53, "debye_temperature_K": 302, "minimum_lattice_thermal_conductivity_W_per_m_K": 0.83}, "measured": ["Measured on SrSeO4 (P21/c): density 4.25 g/cm³.", "Measured on SrSeO4 (orthorhombic): density 4.25 g/cm³ (298 K)."], "ground_state": {"method": "r²SCAN", "program": "dft", "energy_above_hull_meV_per_atom": 27, "magnetic_order": "none"}, "notes_on_the_results": {"notes": ["The crystal is so anisotropic that its polycrystal's shear modulus, and what follows from that, is only a rough guide.", "The remaining notes are on the crystal's structure and ground state.", "The crystal lies 27 meV per atom above another structure of this formula, a measured one (COD 9014342) in space group P2_1/c."]}, "run_times": {"this_property": ["r²SCAN relaxation in a fixed cell for the elastic constants, 4 runs (12 atoms, 5×5×5 k-mesh): from 5 s (4 steps) to 15 s (5 steps) on 16 vCPUs, summing to 42 s.", "r²SCAN relaxation in a fixed cell for the elastic constants (12 atoms, 5×5×5 k-mesh, 1 step): 14 s on 4 vCPUs (Intel Xeon).", "Together these used 12 vCPU-minutes."]}}